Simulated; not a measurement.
{"formula": "SrCaMnTe3", "space_group": "Cmcm", "property": "Bader charges", "method": {"name": "r²SCAN+rVV10, with Bader's analysis of the density", "program": "our DFT code", "known_error": "In our tests on over 100 crystals, our DFT code's and VASP's mean charges of an element differed by 0.01 e in the median, and by about 0.3 e at most, in perchlorates, where our DFT code's match a calculation with all the electrons."}, "notes": ["A Bader charge is not an oxidation state: in a salt it's usually smaller, and in an alloy it also counts how the atoms share the space.", "Our own script averages the atoms' charges, and gives any maximum of the density on a bond between two like atoms of a non-metal or metalloid to those atoms.", "The values leave out spin–orbit coupling.", "The remaining notes are on the crystal's structure and ground state.", "Without a U, the gap in r²SCAN+rVV10 of a compound with moments on an open d shell can be several times too narrow.", "With spin–orbit coupling a gap in r²SCAN+rVV10 is usually too narrow, so it needn't be nearer the real one than the gap without.", "r²SCAN+rVV10 can choose the wrong magnetic order, or give one to a crystal that really has none."], "caution": "The crystal's structure or ground state is in some doubt; see the notes after the results.", "structure": {"cell": {"a": 4.447, "b": 14.626, "c": 11.74}, "sites": [["Sr", "4c", 0, 0.2426, 0.25], ["Ca", "4a", 0, 0, 0], ["Mn", "4c", 0, 0.528, 0.25], ["Te", "4c", 0, 0.9175, 0.25], ["Te", "8f", 0, 0.3572, 0.5706]], "relaxed_in": "r²SCAN+rVV10", "starting_structure": "a calculated one from the Open Quantum Materials Database"}, "values": {"mean_charges_e": {"Sr": 1.51, "Ca": 1.46, "Mn": 0.86, "Te": -1.28}, "mean_basin_volumes_Å3": {"Sr": 21.2, "Ca": 14.4, "Mn": 16.0, "Te": 46.4}}, "ground_state": {"method": "r²SCAN+rVV10", "program": "our DFT code", "energy_above_hull_meV_per_atom": 44, "magnetic_order": "antiferromagnetic"}, "notes_on_the_results": {"notes": ["The remaining notes are on the crystal's structure and ground state.", "The ground state's band edges weren't searched for again with spin–orbit coupling, so its gap with that may be too wide."]}, "run_times": {"this_property": ["Our DFT code, r²SCAN+rVV10 single point with Bader charges (24 atoms, 60 k-points, spin-polarised): 1.7 min on 16 vCPUs (AMD EPYC)."]}}